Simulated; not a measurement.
{"formula": "Ca2ZrTiO6", "space_group": "P2_1/c", "property": "dielectric response", "method": {"name": "r²SCAN perturbation theory, at 0 K", "program": "dft", "known_error": "In our tests against measurements, in r²SCAN, electronic permittivities under 5, in transition metals' compounds, were typically 10% off (4 crystals), and static ones over 40 were from 6 to 130% too high, the largest worst (8, mostly measured at room temperature)."}, "notes": ["The indices and the reflectance, at normal incidence, hold well below the gap and above the vibrations, and the polarisability is by Clausius and Mossotti's relation. A single permittivity is a mean over directions, and the single index and the reflectance follow from the mean electronic permittivity. The principal indices are listed lowest first, and the birefringence is their spread.", "Tensors have x along a and y in the plane of a and b, and a Born tensor is that of the atom at its site's listed position, with a row for each direction of the field. An element's sites are numbered in the structure's order.", "The listed frequencies are harmonic, at Γ and transverse, with each degenerate set given once. Stability away from Γ wasn't calculated.", "The remaining notes are on the crystal's structure and ground state.", "In a wide-gap oxide of Ti, V, Nb, Ta, Mo or W, the gap in r²SCAN is typically 0 to 15% below the measured edge of absorption, by our tests."], "caution": "Some of these results are doubtful; see the notes after them.", "values": {"static_permittivity": 60.7, "electronic_permittivity": 4.85, "ionic_permittivity": 55.8, "refractive_index": 2.2, "principal_refractive_indices": [2.196, 2.199, 2.214], "birefringence": 0.018, "reflectance_below_the_gap": 0.141, "electronic_polarisability_Å3_per_formula_unit": 16.1, "static_permittivity_tensor": [[56.7, 0, 1.7], [0, 56.8, 0], [1.7, 0, 68.7]], "electronic_permittivity_tensor": [[4.84, 0, 0], [0, 4.9, 0], [0, 0, 4.82]], "born_charges_e": [{"site": "Ca", "mean": 2.4, "tensor": [[2.45, -0.13, -0.03], [-0.18, 2.4, 0.03], [0.01, 0.04, 2.36]]}, {"site": "Zr", "mean": 6.19, "tensor": [[6.13, -0.56, 0.81], [0.41, 6.25, 0.08], [-0.61, 0.28, 6.17]]}, {"site": "Ti", "mean": 6.27, "tensor": [[6.21, -0.47, -0.67], [0.34, 6.35, -0.09], [0.51, -0.24, 6.25]]}, {"site": "O1", "mean": -2.88, "tensor": [[-2.03, 0, -0.12], [-0.15, -1.79, 0.04], [-0.09, 0.02, -4.82]]}, {"site": "O2", "mean": -2.88, "tensor": [[-3.37, 1.47, 0.05], [1.48, -3.39, 0.06], [0.08, 0.04, -1.87]]}, {"site": "O3", "mean": -2.87, "tensor": [[-3.22, -1.42, 0.03], [-1.49, -3.52, 0.14], [0.05, 0.17, -1.88]]}], "infrared_active_frequencies_cm-1": [111, 115, 138, 140, 144, 145, 165, 184, 186, 196, 202, 203, 218, 249, 272, 276, 280, 288, 310, 333, 369, 372, 372, 382, 441, 443, 445, 477, 495, 505, 506, 522, 529], "permittivity_that_each_adds": [0.77, 8.3, 1.56, 2.56, 6.84, 0.57, 0.28, 11.7, 9.37, 6.22, 0.41, 0.59, 0.14, 1.16, 0.5, 0.22, 0.13, 1.12, 0.42, 0.07, 0.76, 0.59, 0.17, 0.14, 0.05, 0.02, 0.01, 0.01, 0.19, 0.25, 0.45, 0.33, 0.0], "other_optical_frequencies_cm-1": [150, 175, 186, 188, 196, 209, 229, 234, 258, 291, 322, 343, 360, 368, 442, 445, 450, 481, 521, 522, 533, 727, 762, 789], "highest_polar_longitudinal_frequency_cm-1": 746}, "structure": {"cell": {"a": 5.47, "b": 5.62, "c": 9.523, "beta": 124.81}, "sites": [["Ca", "4e", 0.2623, 0.0491, 0.7501], ["Zr", "2a", 0, 0, 0], ["Ti", "2d", 0.5, 0, 0.5], ["O", "4e", 0.1645, 0.0303, 0.2582], ["O", "4e", 0.2601, 0.6975, 0.0487], ["O", "4e", 0.3556, 0.2119, 0.0503]], "relaxed_in": "r²SCAN", "starting_structure": "a calculated one from the Alexandria database"}, "ground_state": {"method": "r²SCAN", "program": "dft", "energy_above_hull_meV_per_atom": 13, "magnetic_order": "none"}, "notes_on_the_results": {"notes": ["The k-mesh may be coarse for the vibrations. It wasn't refined further, since a small error in their forces would change the static permittivity by under 4%.", "Of the 55.8 that the ions add to the mean permittivity, 11.7 comes from the vibration at 184 cm⁻¹ (kinetic energy 51% O, 24% Zr, 14% Ti and 10% Ca), 9.37 from that at 186 cm⁻¹ (49% O, 18% Ti, 17% Zr and 15% Ca) and 8.30 from that at 115 cm⁻¹ (40% O, 35% Zr and 20% Ca). The lowest vibration that adds 0.1 or more is at 111 cm⁻¹ (48% Zr, 22% O, 19% Ca and 11% Ti), and adds 0.77. The polar vibrations' mean frequency, weighted by what each adds and taken over inverse squares, is 162 cm⁻¹.", "The lowest optical vibration's kinetic energy is 48% Zr, 22% O, 19% Ca and 11% Ti, and the highest one's 100% O.", "The structure's symmetry forbids piezoelectricity."]}, "run_times": {"this_property": ["r²SCAN DFPT Γ-point phonons, permittivity and Born charges with their ground state (20 atoms, 36 k-points, further k-points of its own for the field's response): 55 s on 16 vCPUs (AMD EPYC)."]}}